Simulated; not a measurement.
{"formula": "V7S8", "space_group": "P-1", "property": "magnetic moments under pressure", "method": {"name": "r²SCAN, from cells of slightly less and more volume with the shape and atoms relaxed, at 0 K", "program": "dft", "known_error": "In our tests of r²SCAN on three strongly magnetic metals, the net moment's fall with pressure was within 12% of the measured one in two of them, but three times too small in YFe₂, and in 29 crystals whose d ln m/d ln V was 1 or more, another meta-GGA found no magnetic order in half, and typically differed by a factor of two in the rest."}, "notes": ["r²SCAN can give V, Cr or Mn moments that are too large, or that the real metal lacks, and may then make it far too soft. In one test, on ten metals in which a third or more of the atoms were of those elements and had at least 1 μB, three bulk moduli were 24 to 43% below the measured ones, and the rest within 18%.", "The remaining notes are on the crystal's structure and ground state.", "A non-collinear magnetic order, of which none was calculated, may be lower.", "r²SCAN can give a metal moments that are too large, or that the real one lacks, and can choose the wrong order.", "r²SCAN's large moments on V made several metals' volumes over 5% too large in our tests."], "caution": "The crystal's structure or ground state is in some doubt; see the notes after the results.", "structure": {"cell": {"a": 6.925, "b": 7.015, "c": 6.731, "alpha": 58.68, "beta": 75.11, "gamma": 60.7}, "sites": [["V", "1a", 0, 0, 0], ["V", "1c", 0, 0.5, 0], ["V", "1d", 0.5, 0, 0], ["V", "2i", -0.0053, 0.7317, 0.498], ["V", "2i", 0.4914, 0.259, 0.4848], ["S", "2i", 0.1669, 0.0392, 0.2588], ["S", "2i", 0.1694, 0.549, 0.2385], ["S", "2i", 0.334, 0.9603, 0.7484], ["S", "2i", 0.3326, 0.4561, 0.7438]], "relaxed_in": "r²SCAN", "starting_structure": "a calculated one from the Alexandria database"}, "values": {"log_moment_slope_with_log_volume": 0.61, "hydrostatic_bulk_modulus_GPa": 92.4}, "ground_state": {"method": "r²SCAN", "program": "dft", "energy_above_hull_meV_per_atom": 8, "magnetic_order": "ferrimagnetic", "kind_of_order_is_decided_in_this_method": false}, "notes_on_the_results": {"notes": ["With 2% less and more volume (steps of 0.02 in ln V), and the shape and atoms relaxed, in the same magnetic order, the pressure changes by +1.92 and −1.78 GPa, which is a bulk modulus of 92.4 GPa. Each 1% of volume changes a by 0.40%, b by 0.37% and c by 0.27%, and the angles too.", "The integral of the spin density's size, which is 1.16 μB per atom, changes by −1.27% when squeezed and by +1.19% when stretched, so d ln m/d ln V is 0.61. The net moment changes by −0.003 and +0.002 μB per formula unit.", "The remaining notes are on the crystal's structure and ground state.", "The magnetic order is undecided, since the lowest states are too close to rank with confidence.", "In its magnetic order, a distortion shifts atoms by up to 0.04 Å, which is averaged out in the structure that is given.", "The ground state's bands, in r²SCAN, touch or overlap only slightly, and that functional can close a real gap."]}, "run_times": {"this_property": ["r²SCAN relaxation in a fixed cell, 9 runs (15 atoms, 392 k-points, spin-polarised): from 2.2 min (2 steps) to 4.0 min (5 steps) on 16 vCPUs (AMD EPYC), summing to 30 min."]}}